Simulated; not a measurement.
{"material": "amorphous Al₄₉Si₄₁Sc₁₀ oxide", "family": "silicate, aluminate and oxynitride glasses", "design": {"Al": 49, "Mg": 0, "Sr": 0, "La": 0, "Y": 0, "Sc": 10, "Ta": 0, "Ti": 0, "nitrogen": 0}, "nominal_atomic_percent": {"Al": 18.11, "Si": 15.16, "Sc": 3.7, "O": 63.03}, "method": "A learned potential (a NEP fitted to r²SCAN) cooled 16 melts of about 402 atoms from 3630 K at 7 K/ps in LAMMPS. Anions were kept from pairing in the melts, and any percentage of N in the name is of the anions. The densities and neighbours are the potential's, at 300 K, over the 16 that stayed amorphous. The mean coordination counts the anions around a cation, which lie within 2.4 Å of Al, 2.75 Å of Sc and 2.1 Å of Si. The neighbours are counted in the same way. The rest are means over small cells, which the potential quenched faster. r²SCAN in the DFT code relaxed the atoms without spin, in a cell whose volume the potential had set, and HSE06 was run on the result. A gap lies between a cell's highest filled and lowest empty levels at Γ, so tail and defect states count. The formation energy is from the elements' crystals and O₂ and N₂ molecules, with no correction. The quench is many orders of magnitude faster than any real melt's, and the glass has no hydrogen or pores, so a deposited film may be denser or lighter. This composition may crystallise or unmix when it is really melted.", "check_against_measurements": {"summary": "This method's density was compared with 56 measurements on bulk silicate, aluminate and oxynitride glasses, of which 23 were new after the potential's last refit. It was 4% low on average and 11% low at worst, in the only glass with Ta, and a change between two glasses was off by 3.7% (root mean square). Only one glass had Ti, and every one with nitrogen also had Mg, Sr, Sc, Y or La. The number density is the same quantity over the known mean mass, so it has the same errors. No deposited film was compared, and nor was any gap, formation energy or coordination number.", "properties": {"density": {"bar": "met", "least_change_taken_as_resolved": "8%"}, "number density": {"bar": "met", "least_change_taken_as_resolved": "8%"}}}, "density_g_per_cm3": {"mean": 2.665, "standard_error": 0.009}, "atoms_per_nm3": {"mean": 76.83, "standard_error": 0.258}, "mean_coordination": {"mean": 4.322, "standard_error": 0.007}, "formation_energy_ev_per_atom": {"mean": -3.06, "standard_error": 0.007}, "r2scan_gap_ev": {"mean": 4.116, "standard_error": 0.272}, "hse06_gap_ev": {"mean": 5.471, "standard_error": 0.244}, "each_glass_density_g_per_cm3": [2.713, 2.651, 2.631, 2.66, 2.685, 2.611, 2.717, 2.629, 2.694, 2.711, 2.637, 2.624, 2.62, 2.681, 2.681, 2.7], "neighbours": {"Al": {"O": {"number": 4.291, "distance_angstrom": 1.808}}, "Sc": {"O": {"number": 5.773, "distance_angstrom": 2.18}}, "Si": {"O": {"number": 4.006, "distance_angstrom": 1.632}}}, "small_cells": {"asked": 6, "relaxed": 6, "with_hse06": 6, "whose_relaxation_ended_early": 0, "with_crystalline_order": 0}, "run_times": ["a learned potential's quench at 7 K/ps in LAMMPS, 4 melts to a run, 4 runs (403 atoms): 3,317 to 4,149 s each on 4 vCPUs (AMD EPYC, Intel Xeon).", "a learned potential's quench of 6 small cells in LAMMPS (81 atoms): 198 s on 4 vCPUs (Intel Xeon).", "r²SCAN relaxation, 6 runs (81 to 84 atoms): 27 to 55 s each on 16 vCPUs (AMD EPYC, Intel Xeon).", "r²SCAN single point, 6 runs (81 to 84 atoms): 6 to 19 s each on 16 vCPUs (AMD EPYC, Intel Xeon).", "HSE06 single point, 6 runs (81 to 84 atoms): 14 to 33 s each on 16 vCPUs (AMD EPYC, Intel Xeon)."]}